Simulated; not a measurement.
{"material": "amorphous SiO₂/largely crystalline HfO₂ with an oxide layer of 75% Lu and 25% V", "family": "dipole layers between amorphous silica and largely crystalline hafnia", "design": {"dopant": "Lu", "codopant": "V", "share": 25}, "added_cations_1e14_per_cm2": {"Lu": 5.44, "V": 1.81}, "method": "Learned potentials made this structure. NEP89 quenched the two films, and PET-MAD relaxed them, and then, with every mass set to 25 u, melted the middle of the stack at 5000 K, held it at 3200 K for 4.5 ps, cooled it to 1400 K in 9 ps and then to 100 K, and relaxed it. r²SCAN at 500 eV (PAW, Γ point, dipole correction) then relaxed it for up to 12 steps, towards 0.12 eV/Å. Atoms tagged 0 stayed where the potentials put them, and those tagged 2 moved as one body. The undoped stacks' and crystalline oxides' values were calculated beforehand in the DFT code, with the same PAW files. A threshold shift is the vacuum step of a blank, which is the same stack with a layer of HfO₂, less this stack's.", "check_against_measurements": "This method missed its check: for six elements, differences between mean shifts were 0.32 V off, where 0.25 was allowed and predicting no change gives 0.44. That supports a large change's direction, and not its size. The other quantities are unchecked. No measured shift was compared for Lu. No measured shift was compared for V.", "limits": "There is no silicon channel, gate metal or fixed charge, and the layer was put at the interface by hand. The potentials have no explicit long-range electrostatics. PET-MAD's energies favour large dipoles more than r²SCAN's do, so it probably exaggerates differences between layers. The slab's free faces can set its gap. The melt's height is fixed by an assumed volume for each oxide, which the added thickness mostly repeats.", "note": "This is one small glass. Its step scatters from glass to glass by 0.6 to 1.2 V, depending on the layer, so only the mean of many is a prediction. A state's shares are as the DFT code divides it among the atoms, and another division would give other shares.", "zero_of_the_shifts": "The blank only adds HfO₂ to HfO₂, which should shift nothing, yet its vacuum step lies 0.26 ± 0.05 V from that of the stack with no layer, for an unknown cause. So the zero of these shifts is unsure by about that much, and those from the blank were mostly more negative than the measured ones. This layer's mean shift is negative from the blank and positive from the stack with no layer, so the calculation doesn't show which way it moves a threshold.", "threshold_shift_of_all_cells_V": {"mean": -0.107, "standard_error": 0.081, "cells": 127, "mean_from_the_stack_with_no_layer": 0.166}, "r2SCAN": {"vacuum_step_hafnia_less_silica_eV": -0.576, "slab_gap_eV": 2.015, "highest_filled_state_shares": {"O": 0.9, "Si": 0.0, "Hf": 0.04, "Lu": 0.06, "V": 0.0}, "lowest_empty_state_shares": {"O": 0.25, "Si": 0.0, "Hf": 0.02, "Lu": 0.01, "V": 0.71}, "threshold_shift_V": -0.158, "largest_force_left_eV_per_angstrom": 1.297, "dopants": {"Lu": {"effective_coordination_number": 5.42, "oxygen_bond_angstrom": 2.184, "share_of_its_oxygens_on_Si": 0.52, "share_of_its_oxygens_on_Hf": 0.58}, "V": {"effective_coordination_number": 3.92, "oxygen_bond_angstrom": 1.735, "share_of_its_oxygens_on_Si": 0.33, "share_of_its_oxygens_on_Hf": 0.56}}, "Si_O_Si_bridges": 38, "oxygens_on_one_Si": 20, "O_O_bonds": 0}, "structure_from_the_learned_potentials": {"cell_angstrom": [10.5, 10.5, 29.0], "elements": "O O Si O O O O O O O Si O O O Si Si O O Si Si O O Si Si O O Si O Si Si O Si Si Si Si Si O Si Si O Si O Si O O O O O Si O O O O O O Si O O O O O O O Si O O Si O O O O O O Hf Hf Hf O O O Hf O O O O O Hf O O O Hf Hf Hf O O O Hf O O O O O Hf O O O O O O O Hf O O O O Hf O Hf O O Hf Hf O O O Hf O O O O O Hf O Hf Hf Hf Hf O Hf O O O Hf O Hf O O O O Lu V O Lu O Lu Lu O Lu O O O V Lu O O O O", "tags": "1010001011010010111101101000001110001111111110101111000010000010000101112211222121112211111212222121121221212212111112122111222222211112111222211111111111111111111111", "positions_angstrom": [[8.759, 8.75, 10.012], [10.096, 2.97, 6.013], [2.055, 9.716, 10.896], [10.276, 7.886, 8.136], [8.275, 9.634, 7.492], [0.673, 5.413, 7.254], [8.385, 2.523, 10.568], [6.567, 9.819, 5.348], [1.074, 6.169, 9.657], [0.96, 4.402, 14.907], [7.968, 6.648, 6.362], [8.259, 5.088, 10.28], [10.433, 0.871, 7.557], [6.603, 4.826, 8.354], [7.994, 9.346, 11.296], [10.237, 1.318, 6.002], [1.346, 6.418, 12.405], [9.549, 5.742, 18.213], [3.423, 0.016, 15.267], [2.016, 6.574, 10.908], [8.426, 7.992, 5.506], [3.322, 0.425, 10.53], [6.394, 6.662, 16.198], [3.906, 7.888, 7.912], [3.372, 5.688, 10.833], [9.047, 0.356, 5.378], [1.273, 0.52, 8.388], [5.052, 3.951, 6.532], [8.095, 9.594, 5.88], [8.754, 8.41, 8.444], [5.67, 4.389, 10.775], [5.359, 8.108, 10.636], [3.274, 1.986, 9.735], [2.573, 0.771, 5.848], [4.541, 2.48, 6.983], [5.128, 10.182, 6.013], [8.525, 0.269, 11.805], [1.927, 5.038, 16.0], [7.86, 1.79, 11.923], [8.042, 8.349, 12.595], [6.7, 5.299, 9.92], [6.433, 9.427, 10.776], [4.183, 4.39, 11.424], [3.422, 3.009, 10.947], [4.328, 0.198, 13.993], [2.347, 10.496, 7.284], [4.176, 4.38, 13.002], [4.578, 6.407, 7.763], [9.274, 3.801, 10.051], [10.471, 3.961, 11.111], [6.285, 6.827, 10.323], [1.769, 9.771, 12.463], [7.896, 7.128, 7.931], [5.435, 1.147, 6.695], [3.135, 2.264, 6.187], [9.962, 4.317, 6.975], [6.282, 1.594, 11.995], [4.354, 2.448, 8.589], [2.32, 7.533, 7.673], [6.473, 6.124, 6.004], [8.878, 5.3, 6.252], [1.109, 0.936, 5.168], [4.432, 8.434, 9.34], [0.96, 6.769, 8.148], [9.624, 3.639, 8.422], [4.681, 8.892, 6.898], [5.628, 5.337, 7.155], [1.845, 1.923, 9.004], [3.78, 10.468, 5.089], [2.289, 8.14, 10.62], [3.33, 4.151, 16.192], [1.017, 10.098, 9.688], [5.754, 5.761, 21.901], [7.008, 2.259, 23.482], [8.672, 3.868, 18.356], [6.009, 2.352, 19.853], [8.477, 5.763, 22.087], [5.754, 2.26, 21.9], [5.716, 0.51, 23.857], [3.308, 3.994, 18.401], [5.715, 7.516, 23.856], [9.857, 2.091, 18.124], [8.548, 3.574, 16.188], [1.202, 10.262, 17.701], [0.462, 4.012, 23.848], [9.593, 7.512, 22.375], [1.984, 4.198, 19.919], [9.899, 7.433, 20.195], [7.11, 4.256, 19.584], [0.678, 9.305, 19.606], [6.127, 1.16, 16.802], [7.01, 9.258, 23.482], [4.665, 0.601, 20.214], [3.229, 2.262, 22.096], [5.757, 9.256, 21.899], [9.591, 4.011, 22.374], [0.462, 0.511, 23.849], [9.413, 9.181, 18.29], [8.478, 9.26, 22.088], [7.171, 0.587, 20.211], [5.079, 7.574, 16.322], [4.341, 7.514, 22.386], [4.068, 9.056, 18.481], [8.158, 7.51, 23.905], [2.903, 4.012, 23.908], [10.07, 1.754, 15.12], [5.715, 4.014, 23.857], [10.18, 8.139, 14.382], [8.156, 4.012, 23.901], [1.753, 9.26, 23.482], [4.636, 4.042, 20.163], [0.461, 7.511, 23.849], [1.661, 7.53, 18.884], [9.847, 3.986, 20.062], [5.705, 5.918, 19.703], [2.245, 1.115, 15.325], [8.461, 0.47, 18.693], [0.504, 5.756, 21.892], [6.307, 2.311, 15.23], [1.755, 5.759, 23.481], [7.01, 5.762, 23.482], [4.648, 7.51, 20.35], [1.909, 0.304, 20.101], [4.778, 2.342, 18.167], [9.592, 0.512, 22.376], [3.226, 9.264, 22.096], [2.902, 0.512, 23.911], [3.227, 5.763, 22.095], [0.501, 2.259, 21.894], [8.158, 0.51, 23.904], [4.342, 0.512, 22.387], [9.843, 0.424, 20.203], [3.351, 7.622, 17.275], [8.534, 7.444, 18.623], [5.704, 9.292, 19.781], [4.343, 4.014, 22.385], [7.081, 7.645, 19.91], [0.849, 1.383, 16.656], [8.071, 0.791, 16.197], [0.503, 9.257, 21.894], [8.474, 2.261, 22.088], [1.755, 2.261, 23.48], [2.901, 7.512, 23.909], [0.708, 5.758, 19.537], [7.304, 2.186, 18.223], [1.524, 5.02, 17.613], [4.582, 8.388, 11.998], [4.361, 0.316, 16.557], [1.759, 8.109, 13.882], [8.667, 7.516, 14.027], [7.654, 7.531, 15.498], [4.886, 0.084, 12.084], [4.162, 5.885, 18.274], [0.803, 2.236, 19.837], [4.932, 3.868, 14.804], [2.805, 9.025, 15.535], [3.298, 0.537, 18.538], [8.385, 2.548, 13.321], [6.166, 5.345, 15.363], [6.931, 6.344, 17.742], [8.441, 2.234, 15.164], [0.063, 4.74, 13.022], [2.08, 2.318, 17.989], [2.269, 6.604, 15.679], [6.698, 9.955, 18.029], [8.898, 5.947, 13.556]]}, "structure_after_r2SCAN": {"cell_angstrom": [10.5, 10.5, 29.0], "elements": "O O Si O O O O O O O Si O O O Si Si O O Si Si O O Si Si O O Si O Si Si O Si Si Si Si Si O Si Si O Si O Si O O O O O Si O O O O O O Si O O O O O O O Si O O Si O O O O O O Hf Hf Hf O O O Hf O O O O O Hf O O O Hf Hf Hf O O O Hf O O O O O Hf O O O O O O O Hf O O O O Hf O Hf O O Hf Hf O O O Hf O O O O O Hf O Hf Hf Hf Hf O Hf O O O Hf O Hf O O O O Lu V O Lu O Lu Lu O Lu O O O V Lu O O O O", "tags": "1010001011010010111101101000001110001111111110101111000010000010000101112211222121112211111212222121121221212212111112122111222222211112111222211111111111111111111111", "positions_angstrom": [[8.716, 8.748, 10.0], [10.096, 2.97, 6.013], [2.176, 9.745, 10.783], [10.276, 7.886, 8.136], [8.275, 9.634, 7.492], [0.673, 5.413, 7.254], [8.425, 2.381, 10.303], [6.567, 9.819, 5.348], [1.02, 6.178, 9.652], [1.502, 4.368, 14.982], [7.968, 6.648, 6.362], [8.237, 4.981, 10.325], [10.433, 0.871, 7.557], [6.603, 4.826, 8.354], [8.009, 9.269, 11.344], [10.237, 1.318, 6.002], [1.56, 6.181, 12.396], [10.071, 6.22, 17.6], [3.65, 0.303, 14.919], [2.013, 6.466, 10.879], [8.426, 7.992, 5.506], [3.404, 0.368, 10.188], [6.896, 7.049, 15.837], [3.906, 7.888, 7.912], [3.396, 5.651, 10.578], [9.047, 0.356, 5.378], [1.273, 0.52, 8.388], [5.052, 3.951, 6.532], [8.095, 9.594, 5.88], [8.754, 8.41, 8.444], [5.646, 4.284, 10.764], [5.302, 7.945, 10.712], [3.249, 1.969, 9.656], [2.573, 0.771, 5.848], [4.541, 2.48, 6.983], [5.128, 10.182, 6.013], [8.467, 0.241, 11.759], [2.54, 5.353, 15.684], [7.82, 1.76, 11.661], [8.334, 8.268, 12.576], [6.694, 5.195, 9.936], [6.396, 9.224, 10.952], [4.118, 4.356, 11.301], [3.35, 2.961, 10.903], [4.767, 0.243, 13.829], [2.347, 10.496, 7.284], [4.026, 4.451, 12.866], [4.578, 6.407, 7.763], [9.299, 3.738, 10.036], [10.49, 3.889, 11.092], [6.256, 6.713, 10.358], [2.342, 10.058, 12.337], [7.896, 7.128, 7.931], [5.435, 1.147, 6.695], [3.135, 2.264, 6.187], [9.962, 4.317, 6.975], [6.248, 1.544, 11.644], [4.354, 2.448, 8.589], [2.32, 7.533, 7.673], [6.473, 6.124, 6.004], [8.878, 5.3, 6.252], [1.109, 0.936, 5.168], [4.381, 8.36, 9.408], [0.96, 6.769, 8.148], [9.624, 3.639, 8.422], [4.681, 8.892, 6.898], [5.628, 5.337, 7.155], [1.795, 1.949, 8.976], [3.78, 10.468, 5.089], [2.172, 8.106, 10.823], [3.976, 4.569, 15.895], [1.04, 10.056, 9.663], [6.134, 6.276, 21.372], [7.389, 2.774, 22.953], [8.915, 4.487, 17.829], [6.44, 2.81, 19.37], [8.858, 6.278, 21.559], [6.135, 2.775, 21.371], [6.097, 1.025, 23.328], [3.763, 4.469, 18.076], [6.096, 8.031, 23.328], [10.164, 2.747, 17.531], [8.701, 4.12, 15.646], [1.433, 11.029, 17.218], [0.842, 4.527, 23.32], [9.974, 8.026, 21.846], [2.343, 4.683, 19.508], [10.252, 7.946, 19.593], [7.523, 4.658, 19.275], [0.996, 9.876, 19.045], [6.349, 1.628, 16.345], [7.391, 9.773, 22.953], [5.046, 1.07, 19.734], [3.61, 2.777, 21.568], [6.138, 9.772, 21.37], [9.972, 4.526, 21.845], [0.843, 1.026, 23.321], [9.756, 9.704, 17.702], [8.859, 9.776, 21.56], [7.57, 1.058, 19.619], [5.665, 8.014, 16.174], [4.722, 8.029, 21.858], [4.416, 9.579, 17.996], [8.539, 8.025, 23.376], [3.284, 4.527, 23.38], [10.429, 2.608, 14.42], [6.096, 4.529, 23.328], [10.723, 8.288, 14.009], [8.537, 4.526, 23.372], [2.134, 9.775, 22.953], [5.048, 4.51, 19.716], [0.842, 8.026, 23.321], [2.065, 8.11, 18.381], [10.205, 4.571, 19.524], [6.173, 6.386, 19.233], [2.47, 1.36, 14.743], [8.843, 1.019, 18.049], [0.885, 6.27, 21.364], [6.597, 2.791, 14.798], [2.136, 6.274, 22.952], [7.391, 6.276, 22.953], [5.096, 8.013, 19.833], [2.214, 0.83, 19.656], [5.144, 2.779, 17.756], [9.972, 1.027, 21.847], [3.607, 9.779, 21.568], [3.283, 1.027, 23.383], [3.608, 6.278, 21.566], [0.882, 2.774, 21.366], [8.538, 1.025, 23.375], [4.723, 1.027, 21.859], [10.166, 0.979, 19.626], [3.757, 8.059, 16.963], [8.999, 7.9, 17.886], [6.1, 9.788, 19.238], [4.724, 4.529, 21.856], [7.453, 8.113, 19.073], [1.234, 2.169, 16.046], [8.476, 1.302, 15.722], [0.884, 9.772, 21.366], [8.855, 2.776, 21.559], [2.136, 2.776, 22.952], [3.282, 8.027, 23.381], [1.088, 6.256, 19.068], [7.625, 2.723, 17.664], [2.146, 5.672, 17.236], [4.468, 8.169, 12.067], [4.51, 0.921, 16.134], [2.466, 8.108, 13.434], [9.242, 7.607, 13.948], [8.375, 7.901, 15.589], [4.85, 0.093, 11.876], [4.625, 6.337, 17.901], [1.089, 2.771, 19.269], [5.433, 4.439, 14.404], [3.125, 9.292, 15.27], [3.606, 1.066, 18.128], [8.336, 2.7, 12.896], [6.618, 6.143, 14.519], [7.429, 6.267, 17.238], [8.671, 2.703, 14.72], [0.334, 4.414, 13.092], [2.466, 2.918, 17.505], [2.895, 6.812, 15.106], [7.004, 10.52, 17.449], [9.482, 5.99, 13.682]]}, "run_times": ["melt and quench of 2 cells with the learned potential PET-MAD, 64 runs (166 atoms): 2,154 to 5,784 s each on 4 vCPUs (AMD EPYC, Intel Xeon).", "r²SCAN relaxation, 128 runs (166 atoms): 105 to 1,331 s each on 16 vCPUs (AMD EPYC, Intel Xeon).", "HSE06 single point, 4 runs (166 atoms): 448 to 877 s each on 16 vCPUs (AMD EPYC, Intel Xeon)."]}